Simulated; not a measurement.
{"formula": "Y2Rh5InAl2", "space_group": "P4/mbm", "property": "relaxed structure and formation energy", "method": {"name": "r²SCAN", "program": "dft", "known_error": "On alloys and other crystals with few anions or none in our tests, it missed measured formation enthalpies by 0.05 eV per atom and volumes by 1.5% on average. Its competing phases and elements may have used any of our builds. Put on one zero, their energies agreed within 0.13 meV per atom in nine of ten, but about one magnetic run in fifty ended in another state."}, "notes": ["A learned potential took the relaxation's first steps, and DFT finished it. No distortion of lower symmetry was looked for, except any that an order of spins or orbitals brings, so the crystal may be unstable against one.", "The hull is built from a list of measured and predicted phases of these elements, in the same method. Most of those were relaxed by a learned potential and then loosely by DFT, which in a few left the potential's cell as it was.", "In our tests the cohesive energies of 22 transition metals missed by 0.4 eV per atom on average, and a compound carries its elements' errors in proportion.", "The states at the Fermi level are averaged over about 0.1 eV.", "A label such as Rh1 counts that element's sites, in the structure's order.", "Our list of phases has no other structure of this formula, so none was compared."], "values": {"formation_energy_eV_per_atom": -0.891, "energy_above_hull_meV_per_atom": 75, "cohesive_energy_eV_per_atom": 5.39, "band_gap_eV": 0.0, "states_at_fermi_level_per_eV_per_atom": 0.42, "unenhanced_sommerfeld_coefficient_mJ_per_K2_per_mol_of_atoms": 0.98, "density_g_per_cm3": 8.4, "volume_Å3_per_atom": 17.03, "magnetic_order": "none", "dimensions_of_bonding": 3, "is_polar": false, "nearest_neighbours_Å": {"Rh–Al": 2.44, "Rh–In": 2.8, "Y–Al": 2.84}, "neighbours": {"Y": "3 Al (1 at 2.84 and 2 at 3.00 Å), 10 Rh (2 at 3.01, 4 at 3.09 and 4 at 3.18 Å) and 2 Y at 3.46 Å", "Rh1": "4 Al at 2.44 Å, 4 Rh at 2.95 Å and 4 Y at 3.01 Å", "Rh2": "2 Al at 2.45 Å (90° apart), 2 In at 2.80 Å, 4 Rh (1 at 2.95, 1 at 3.10 and 2 at 3.11 Å) and 4 Y (2 at 3.09 and 2 at 3.18 Å)", "In": "8 Rh at 2.80 Å [cube]", "Al": "6 Rh (2 at 2.44 and 4 at 2.45 Å) and 3 Y (1 at 2.84 and 2 at 3.00 Å)"}, "shortest_distances_of_other_pairs_Å": {"Al–Al": 3.44, "In–In": 3.46, "Y–In": 3.66, "In–Al": 3.94}, "lowest_mixture_of_other_formulas": [{"formula": "RhAl", "space_group": "Pm-3m", "share_of_atoms": 0.4, "formation_energy_eV_per_atom": -1.167, "structure_is_from": "the Materials Project"}, {"formula": "YRh2In", "space_group": "Fm-3m", "share_of_atoms": 0.4, "formation_energy_eV_per_atom": -0.81, "structure_is_from": "the Materials Project"}, {"formula": "YRh", "space_group": "Pm-3m", "share_of_atoms": 0.2, "formation_energy_eV_per_atom": -0.874, "structure_is_from": "the Materials Project"}], "energy_above_that_mixture_meV_per_atom": 75}, "structure": {"cell": {"a": 9.924, "c": 3.458}, "sites": [["Y", "4g", 0.1756, 0.6756, 0], ["Rh", "2c", 0, 0.5, 0.5], ["Rh", "8j", 0.0682, 0.2105, 0.5], ["In", "2a", 0, 0, 0], ["Al", "4g", 0.3776, 0.8776, 0]], "relaxed_in": "r²SCAN", "before_relaxation": {"source": "a calculated one from the Alexandria database", "space_group": "P4/mbm", "cell": {"a": 9.963, "c": 3.51}, "sites": [["Y", "4g", 0.176, 0.676, 0], ["Rh", "2c", 0, 0.5, 0.5], ["Rh", "8j", 0.0683, 0.2106, 0.5], ["In", "2a", 0, 0, 0], ["Al", "4g", 0.3783, 0.8783, 0]]}}, "notes_on_the_results": {"notes": ["The formation energy is relative to hcp Y (ferromagnetic in r²SCAN, unlike the real metal; the moments lower that metal by about 40 meV per Y atom), fcc Rh, tetragonal In and fcc Al.", "No lower state came from starting with parallel spins."]}, "run_times": {"relaxation_and_ground_state": ["The learned potential PET-MAD, first guess at the structure, which DFT may not use (20 atoms): 12 s on 4 vCPUs (AMD EPYC).", "r²SCAN single point, 4 runs (20 atoms): from 16 s (90 k-points, light settings) to 38 s (90 k-points, spin-polarised, light settings) on 4 vCPUs, summing to 1.9 min.", "r²SCAN single point (20 atoms, 252 k-points): 12 s on 16 vCPUs (Intel Xeon).", "r²SCAN relaxation, 2 runs (20 atoms): 11 s (252 k-points, 4 steps) and 13 s (108 k-points, 6 steps) on 16 vCPUs.", "r²SCAN single point with band energies (20 atoms, 126 k-points, bands at 96 k-points): 34 s on 16 vCPUs (Intel Xeon).", "Together these used 27 vCPU-minutes."]}}